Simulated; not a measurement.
{"formula": "LiSiON", "space_group": "Pca2_1", "property": "band gap", "method": {"name": "HSE06, without phonons or spin–orbit coupling, but for the values that name the coupling", "program": "dft"}, "notes": ["HSE06's band edges were sought on its k-mesh, at points where the ground state's bands lie at or near their edges, and where its own levels pointed to a narrower gap. So a place that symmetry doesn't fix is usually taken from those bands, and is only rough.", "Coordinates of k are in the reciprocal axes of the conventional cell."], "values": {"band_gap_eV": 7.14, "gap_type": "indirect", "valence_top_at": "near k = (0, 0.5, 0.48)", "conduction_bottom_at": "Γ", "least_direct_gap_eV": 7.2, "least_direct_gap_at": "Γ", "band_gap_with_spin_orbit_eV": 7.14}, "structure": {"cell": {"a": 5.186, "b": 6.348, "c": 4.747}, "sites": [["Li", "4a", 0.0979, 0.1132, 0], ["Si", "4a", 0.0809, 0.6207, 0.0132], ["O", "4a", 0.0397, 0.1555, 0.5942], ["N", "4a", 0.1088, 0.5855, 0.6493]], "relaxed_in": "r²SCAN", "starting_structure": "a calculated one from the Materials Project"}, "ground_state": {"method": "r²SCAN", "program": "dft", "energy_above_hull_meV_per_atom": 0, "band_gap_eV": 6.16, "magnetic_order": "none"}, "notes_on_the_results": {"notes": ["Spin–orbit coupling doesn't change the gap in r²SCAN on this structure, and so is taken not to change HSE06's."], "on_the_method": {"known_error": "In our tests on 19 crystals other than halides to which it gave over 6 eV, HSE06 missed the measured gap, mostly an edge of absorption, by 0.65 eV on average, and was usually too narrow."}}, "run_times": {"this_property": ["HSE06 single point with band energies (16 atoms, 36 k-points, bands at 6 k-points): 31 s on 16 vCPUs (Intel Xeon).", "r²SCAN+SOC single point with band energies (16 atoms, 72 k-points, with a search for the band edges over many further k-points): 20 s on 16 vCPUs (AMD EPYC).", "Together these used 14 vCPU-minutes.", "Of these, the runs added for a study of the band edges with spin–orbit coupling (methods run: r²SCAN+SOC) used 5.3 vCPU-minutes.", "A calculation may also rest on runs that weren't added for it."]}}